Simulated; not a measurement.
{"formula": "Ba2SnOF6", "space_group": "Cc", "property": "band gap under pressure", "method": {"name": "r²SCAN, from cells of slightly less and more volume with the shape and atoms relaxed, at 0 K", "program": "dft", "known_error": "In our tests of r²SCAN on nine mostly stiff crystals without moments, the gap's dE/d ln V was on average 1.0 eV from the measured one and its dE/dP 7 meV per GPa, though a soft crystal's error per GPa can be many times that."}, "notes": ["The slopes leave out spin–orbit coupling, which can change them.", "The remaining notes are on the crystal's structure and ground state.", "The gap of a halide in r²SCAN is typically 25 to 35% too narrow, by our tests."], "values": {"gap_slope_with_pressure_meV_per_GPa": 68.6, "gap_slope_with_log_volume_eV": -4.05, "least_direct_gap_slope_with_log_volume_eV": -4.7, "hydrostatic_bulk_modulus_GPa": 59.0}, "structure": {"cell": {"a": 11.584, "b": 9.526, "c": 7.206, "beta": 126.39}, "sites": [["Ba", "4a", 0, 0.1172, 0], ["Ba", "4a", 0.2077, 0.3252, 0.6569], ["Sn", "4a", 0.3835, 0.0018, 0.5587], ["O", "4a", 0.3818, 0.0805, 0.8071], ["F", "4a", 0.0113, 0.1416, 0.379], ["F", "4a", 0.0715, 0.4003, 0.1879], ["F", "4a", 0.1883, 0.0905, 0.8976], ["F", "4a", 0.2838, 0.1834, 0.3826], ["F", "4a", 0.3218, 0.4603, 0.0492], ["F", "4a", 0.4918, 0.1723, 0.2355]], "relaxed_in": "r²SCAN", "starting_structure": "a guess, made by putting other elements into another crystal's structure, and relaxing or resizing it with learned potentials"}, "ground_state": {"method": "r²SCAN", "program": "dft", "energy_above_hull_meV_per_atom": 4, "band_gap_eV": 4.92, "band_gap_with_spin_orbit_eV": 4.92, "magnetic_order": "none"}, "notes_on_the_results": {"notes": ["With 2% less and more volume (steps of 0.02 in ln V), and the shape and atoms relaxed, the pressure changes by +1.25 and −1.11 GPa, which is a bulk modulus of 59.0 GPa. Each 1% of volume changes a by 0.46%, b by 0.26% and c by 0.19%, and the angles too.", "The r²SCAN gap changes by +82 meV when squeezed and by −80 meV when stretched, so dE/d ln V is −4.05 eV and dE/dP is 68.6 meV per GPa.", "The least direct gap changes by +96 meV when squeezed and by −92 meV when stretched, so its dE/d ln V is −4.70 eV and its dE/dP is 79.7 meV per GPa."]}, "run_times": {"this_property": ["r²SCAN relaxation in a fixed cell, 7 runs (20 atoms, 120 k-points): from 27 s (3 steps) to 46 s (5 steps) on 16 vCPUs (AMD EPYC), summing to 4.2 min.", "r²SCAN single point with band energies, 3 runs (20 atoms, 32 k-points, bands at 47 k-points): 14 to 18 s each on 16 vCPUs (AMD EPYC), summing to 47 s.", "Together these used 80 vCPU-minutes."]}}